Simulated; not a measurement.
{"subject": "A step of wet etching: the Si–C bond of SiH–CH₂ at a corner of the cage Si₄(CH₂)₆, whose other corners bear H, attacked in water by water, with 3 further water molecules", "context": "The cluster is a free molecule that stands for one site of SiC, with no lattice to hold it. The etchant is met in rinses and every aqueous bath. Clusters and etchants are crossed systematically, so this needn't be a workable etch, and one step's rate isn't a film's etch rate.", "cluster_smiles": "C1[SiH]2C[SiH]3C[SiH]1C[SiH:1](C2)[CH2:2]3", "etchant_smiles": "[OH2:3]", "numbered_atoms": "1 is the centre, 2 leaves it, and 3 or an atom like it attacks. Protons on N, O, S and halogens are free to move, so the names are of the starting forms.", "total_charge": 0, "method": {"search": "A learned potential (OrbMol-v2), with a correction for the solvent that we fitted to DFT, searched at random for the complexes, intermediates and saddles, with protons passing directly or by way of the other molecules. It kept only paths on which the named etchant breaks the named bond, though a water may bind the centre too, and which leave the cluster's other bonds whole. So an attack by another of the molecules, on another bond or on a capping group may be faster. Most of that search ran on a quicker network that we taught to copy the potential, which then refined the lowest. All structures are closed shells, so no path by way of radicals, or of the solid's own electrons and holes, was searched.", "structures_and_vibrations": "B3LYP-D4 in PySCF, in a C-PCM continuum of water with SMD's radii (but at least 2 Å for metals), then converged the lowest candidates, followed each saddle downhill to both its ends by relaxations in short steps, and gave the vibrations, by differences of its forces. Its basis is def2-SVP on H to F, and def2-TZVP on heavier atoms without the main groups' f functions, with diffuse functions on N, chalcogens and halogens. Every structure, vibration and energy here is from DFT or beyond. ", "energies": "Final energies are single points by PySCF, in the def2-TZVPD basis with density fitting, in SMD's continuum of water at 25 °C, with SMD18's radii for Br and I and at least 2 Å for each metal. Elements past Kr have def2's scalar-relativistic core potentials, and there is no other relativity, no spin–orbit coupling and no counterpoise correction. The second continuum is C-PCM, with 1.2 times the van der Waals radii (1.32 Å for H, and at least 2.4 Å for metals) and no surface tensions. The values in a vacuum are on the same structures. There most ions with two or more negative charges don't bind their last electrons, which only the basis holds in. CCSD(T) is a composite estimate of its basis limit in a vacuum, with ωB97M-V's solvation energy added: Hartree–Fock in quadruple zeta, MP2's correlation extrapolated from triple and quadruple zeta (both by PySCF), and Psi4's DLPNO-CCSD(T) less its local MP2 in triple zeta, with its normal cut-offs, but for a tight one on pairs and looser ones on triples. The bases are jun-cc-pV(n+d)Z for H, B to F and Al to Cl, cc-pwCVnZ for the d block, and aug-cc-pwCVnZ less its highest diffuse shell for the heavier p block, with core potentials from Cu on. The d block's outer cores and the heavier p block's d shells are correlated, and other cores are frozen. On 14 small reactions of ours, the local approximation was 0.014 eV (0.6% of their mean size) from canonical CCSD(T) on average, and at most 0.04 eV (3%), and bound every complex a little too weakly.", "charges_and_bond_orders": "Charges, Wiberg's bond orders (both in intrinsic atomic orbitals) and frontier levels are ωB97M-V's in SMD. Atoms are numbered by their lines in that point's own structure, and angles are in degrees.", "free_energies": "A free energy adds to each method's energy the zero-point and thermal terms of a rigid rotor and harmonic oscillator, with Grimme's free-rotor entropy for soft modes, at 1 mol/L. Each state is the lowest arrangement that was found for it, with no symmetry number or entropy of conformers, so values are for one bond. Changes of conformer and of hydrogen bonds, the moves of protons away from an intermediate's centre or within the reactants' and products' complexes, and a metal's uptake of water are all taken to be fast.", "barriers_and_rates": "The barrier is the largest rise in free energy along the path, from the separate reactants, their complex, or any intermediate that is reached before that rise's top. B3LYP-D4, with estimated thermal terms, judges which minima off the path are so reached. But where such a minimum seemed deep enough to raise the barrier, and its way in lay within about 30 kJ/mol of that top, ωB97M-V at 25 °C settles it for all methods. Every method's barrier is along the path that is lowest by ωB97M-V, which needn't be its own lowest. Rates are Eyring's, with no tunnelling or recrossing. The continuum is that of pure water at 25 °C at every temperature, which is a rough stand-in for a hot or concentrated bath, and its own entropy is counted in the energy. Bringing molecules together costs a gas's entropy here, so a barrier from the separate reactants probably grows too fast with temperature, by roughly 15 kJ/mol in 100 K, and these rates give no reliable activation energy."}, "known_errors": "These calculations missed their check against measurements, in every method. On 31 measured rates of molecules in water, ωB97M-V's barriers are 13 kJ/mol (17%) off on average, which is over a hundredfold in rate. It orders 49 of 53 clearly different pairs of molecules' rates rightly, but its differences are about as far off as the measured ones are large. Against 19 etch rates of Si, Ge and their compounds, each taken as one site's barrier, it's 27 kJ/mol (30%) off, and orders only 16 of 21 clear pairs rightly, so it doesn't predict selectivities. Its 22 activation energies are 30 kJ/mol (51%) too low on average. No molecule tested an oxidation, fluoride's attack on Si, or any bond of Si or Ge but Si–O, and nothing tested HfO₂, ZrO₂, a low-k film or any III–V compound but AlN. In our own tests, three new searches in place of the one, with an earlier and less thorough way of following them up, moved 102 barriers by 4 kJ/mol (6%) on average, 13 of them by over 10, and by at most 26. Converging and vibrating the structures again in a triple-zeta basis on every atom moved 21 smaller cases' barriers by 1.2 kJ/mol (1.4%) on average, and by at most 4. The forces leave out the grid's response. Adding it, on a finer grid, moved 34 structures' free energies by 0.3 kJ/mol on average (0.4% of a typical barrier), and by at most 3.", "separate_reactants": {"about": "The zero of every level is the cluster alone at 1 mol/L, and the etchant together with its waters at 13.8 mol/L, which is pure water's 55.3 shared among such clusters, each in the continuum.", "cluster": {"centre": "Si8", "centre's_charge": 1.21, "centre's_neighbours": [{"atoms": "Si8–C10", "group": "CH₂(Si), which leaves", "length_ang": 1.879, "bond_order": 0.84, "charge": -1.08}, {"atoms": "Si8–C7", "group": "CH₂(Si)", "length_ang": 1.879, "bond_order": 0.84, "charge": -1.08, "angle_from_the_leaving_atom": 109}, {"atoms": "Si8–C9", "group": "CH₂(Si)", "length_ang": 1.879, "bond_order": 0.84, "charge": -1.08, "angle_from_the_leaving_atom": 109}, {"atoms": "Si8–H22", "group": "H", "length_ang": 1.494, "bond_order": 0.91, "charge": -0.17, "angle_from_the_leaving_atom": 110}], "highest_filled_eV": -9.681, "lowest_empty_eV": 0.779}, "etchant_with_its_waters": {"molecules": "4 H₂O", "highest_filled_eV": -11.552}}, "mechanism": "associative: the centre takes a new group, and the bond breaks afterwards", "lowest_path_found": [{"point": "the reactants' complex", "molecules": "Si₄C₆H₁₆ + 4 H₂O", "free_energy_at_25_C_kJ_per_mol": {"ωB97M-V": 21.5, "PBE0-D3(BJ)": 20.3, "r²SCAN-D4": 21.3, "LC-ωPBE-D3(BJ)": 20.5, "ωB97M-V in C-PCM": 29.7}, "energy_without_thermal_terms_by_ωB97M-V_kJ_per_mol": -22.4, "centre": "Si8", "centre's_charge": 1.2, "centre's_neighbours": [{"atoms": "Si8–C10", "group": "CH₂(Si), which leaves", "length_ang": 1.879, "bond_order": 0.84, "charge": -1.08}, {"atoms": "Si8–C7", "group": "CH₂(Si)", "length_ang": 1.879, "bond_order": 0.84, "charge": -1.08, "angle_from_the_leaving_atom": 108}, {"atoms": "Si8–C9", "group": "CH₂(Si)", "length_ang": 1.88, "bond_order": 0.84, "charge": -1.08, "angle_from_the_leaving_atom": 109}, {"atoms": "Si8–H26", "group": "H", "length_ang": 1.494, "bond_order": 0.91, "charge": -0.17, "angle_from_the_leaving_atom": 110}]}, {"point": "saddle 1", "what": "Between the two ends of its descents, Si8–O13 forms, H33 moves from O14 to O12 and H37 moves from O13 to O14.", "unstable_mode_per_cm": "210i", "that_mode_mostly_changes": ["O14–H33", "O12–H33"], "free_energy_at_25_C_kJ_per_mol": {"ωB97M-V": 185.9, "PBE0-D3(BJ)": 178.3, "r²SCAN-D4": 168.9, "LC-ωPBE-D3(BJ)": 189.3, "ωB97M-V in C-PCM": 195.4}, "energy_without_thermal_terms_by_ωB97M-V_kJ_per_mol": 139.1, "note": "By ωB97M-V, with the thermal terms, it lies under a neighbouring minimum, and so is no barrier from that side.", "centre": "Si8", "centre's_charge": 1.28, "centre's_neighbours": [{"atoms": "Si8–C10", "group": "CH₂(Si), which leaves", "length_ang": 1.924, "bond_order": 0.76, "charge": -1.08}, {"atoms": "Si8–C7", "group": "CH₂(Si)", "length_ang": 1.931, "bond_order": 0.76, "charge": -1.08, "angle_from_the_leaving_atom": 116}, {"atoms": "Si8–C9", "group": "CH₂(Si)", "length_ang": 1.996, "bond_order": 0.62, "charge": -1.09, "angle_from_the_leaving_atom": 96}, {"atoms": "Si8–O13", "group": "OH", "length_ang": 1.821, "bond_order": 0.54, "charge": -0.82, "hydrogen_bonds_accepted": 2, "angle_from_the_leaving_atom": 119}, {"atoms": "Si8–H26", "group": "H", "length_ang": 1.603, "bond_order": 0.7, "charge": -0.36, "angle_from_the_leaving_atom": 92}], "other_changing_bonds": [{"atoms": "O12–H33", "length_ang": 1.13, "bond_order": 0.5}, {"atoms": "O13–H37", "length_ang": 1.58, "bond_order": 0.17}, {"atoms": "O14–H33", "length_ang": 1.31, "bond_order": 0.33}]}, {"point": "intermediate 1", "what": "an adduct", "molecules": "Si₄C₆H₁₇O⁻ + H₃O⁺ + 2 H₂O", "free_energy_at_25_C_kJ_per_mol": {"ωB97M-V": 186.3, "PBE0-D3(BJ)": 179.4, "r²SCAN-D4": 170.3, "LC-ωPBE-D3(BJ)": 190.6, "ωB97M-V in C-PCM": 196.4}, "energy_without_thermal_terms_by_ωB97M-V_kJ_per_mol": 138.4, "centre": "Si8", "centre's_charge": 1.29, "centre's_neighbours": [{"atoms": "Si8–C10", "group": "CH₂(Si), which leaves", "length_ang": 1.925, "bond_order": 0.76, "charge": -1.08}, {"atoms": "Si8–C7", "group": "CH₂(Si)", "length_ang": 1.93, "bond_order": 0.76, "charge": -1.08, "angle_from_the_leaving_atom": 116}, {"atoms": "Si8–C9", "group": "CH₂(Si)", "length_ang": 1.997, "bond_order": 0.62, "charge": -1.09, "angle_from_the_leaving_atom": 96}, {"atoms": "Si8–O13", "group": "OH", "length_ang": 1.816, "bond_order": 0.55, "charge": -0.82, "hydrogen_bonds_accepted": 2, "angle_from_the_leaving_atom": 120}, {"atoms": "Si8–H26", "group": "H", "length_ang": 1.606, "bond_order": 0.69, "charge": -0.36, "angle_from_the_leaving_atom": 92}], "imaginary_modes_counted_as_real_per_cm": ["12i"]}, {"point": "saddle 2", "what": "Between the two ends of its descents, Si8–C10 breaks and H38 moves from O14 to C10.", "unstable_mode_per_cm": "375i", "that_mode_mostly_changes": ["C10–H38", "Si8–C10"], "free_energy_at_25_C_kJ_per_mol": {"ωB97M-V": 218.3, "PBE0-D3(BJ)": 215.8, "r²SCAN-D4": 208.7, "LC-ωPBE-D3(BJ)": 226.3, "ωB97M-V in C-PCM": 234.3}, "energy_without_thermal_terms_by_ωB97M-V_kJ_per_mol": 180.5, "centre": "Si8", "centre's_charge": 1.32, "centre's_neighbours": [{"atoms": "Si8–C10", "group": "CH₂(Si), which leaves", "length_ang": 2.485, "bond_order": 0.28, "charge": -1.16}, {"atoms": "Si8–C7", "group": "CH₂(Si)", "length_ang": 1.897, "bond_order": 0.81, "charge": -1.08, "angle_from_the_leaving_atom": 87}, {"atoms": "Si8–C9", "group": "CH₂(Si)", "length_ang": 1.889, "bond_order": 0.82, "charge": -1.08, "angle_from_the_leaving_atom": 89}, {"atoms": "Si8–O13", "group": "OH", "length_ang": 1.781, "bond_order": 0.56, "charge": -0.98, "hydrogen_bonds_accepted": 0, "angle_from_the_leaving_atom": 172}, {"atoms": "Si8–H26", "group": "H", "length_ang": 1.492, "bond_order": 0.87, "charge": -0.21, "angle_from_the_leaving_atom": 78}], "other_changing_bonds": [{"atoms": "C10–H38", "length_ang": 1.748, "bond_order": 0.17}, {"atoms": "O14–H38", "length_ang": 1.06, "bond_order": 0.63}]}, {"point": "the products' complex", "molecules": "Si₄C₆H₁₈O + 3 H₂O", "free_energy_at_25_C_kJ_per_mol": {"ωB97M-V": -46.4, "PBE0-D3(BJ)": -40.0, "r²SCAN-D4": -50.8, "LC-ωPBE-D3(BJ)": -39.6, "ωB97M-V in C-PCM": -45.2}, "energy_without_thermal_terms_by_ωB97M-V_kJ_per_mol": -91.4, "centre": "Si8", "centre's_charge": 1.4, "centre's_neighbours": [{"atoms": "Si8–C10", "group": "CH₃(Si), which leaves", "length_ang": 5.5, "bond_order": 0, "charge": -0.88}, {"atoms": "Si8–C7", "group": "CH₂(Si)", "length_ang": 1.865, "bond_order": 0.82, "charge": -1.11}, {"atoms": "Si8–C9", "group": "CH₂(Si)", "length_ang": 1.861, "bond_order": 0.84, "charge": -1.1}, {"atoms": "Si8–O13", "group": "OH", "length_ang": 1.665, "bond_order": 0.73, "charge": -0.89, "hydrogen_bonds_accepted": 1}, {"atoms": "Si8–H26", "group": "H", "length_ang": 1.493, "bond_order": 0.87, "charge": -0.2}]}], "barrier": {"at_25_C_kJ_per_mol": {"ωB97M-V": 218.3, "PBE0-D3(BJ)": 215.8, "r²SCAN-D4": 208.7, "LC-ωPBE-D3(BJ)": 226.3, "ωB97M-V in C-PCM": 234.3}, "range_over_the_methods_kJ_per_mol": 25.6, "that_range_as_percent_of_ωB97M-V's_barrier": 12, "by_ωB97M-V_it_runs": "from the separate reactants to saddle 2", "its_parts_by_ωB97M-V_kJ_per_mol": {"energy_in_a_vacuum": 252.9, "the_continuum": -72.4, "zero_point_energy": -3.8, "thermal_enthalpy": 2.2, "minus_T_times_entropy": 39.4}, "the_same_rise_by_the_structures'_B3LYP-D4_kJ_per_mol": 238.8}, "rates": [{"celsius": 25, "barrier_by_ωB97M-V_kJ_per_mol": 218.3, "log10_of_the_rate_per_second_in_pure_water": {"ωB97M-V": -25.4, "PBE0-D3(BJ)": -25.0, "r²SCAN-D4": -23.8, "LC-ωPBE-D3(BJ)": -26.9, "ωB97M-V in C-PCM": -28.3}}, {"celsius": 80, "barrier_by_ωB97M-V_kJ_per_mol": 226.5, "log10_of_the_rate_per_second_in_pure_water": {"ωB97M-V": -20.6, "PBE0-D3(BJ)": -20.3, "r²SCAN-D4": -19.2, "LC-ωPBE-D3(BJ)": -21.8, "ωB97M-V in C-PCM": -23.0}}, {"celsius": 160, "barrier_by_ωB97M-V_kJ_per_mol": 238.7, "log10_of_the_rate_per_second_in_pure_water": {"ωB97M-V": -15.8, "PBE0-D3(BJ)": -15.5, "r²SCAN-D4": -14.7, "LC-ωPBE-D3(BJ)": -16.8, "ωB97M-V in C-PCM": -17.8}}], "another_path": {"mechanism": "direct: no adduct of the new group was found to lie on the path", "points": ["the reactants' complex", {"point": "saddle 3", "what": "Between the two ends of its descents, Si8–O13 forms, Si8–C10 breaks, H31 moves from O11 to C10, H33 moves from O12 to O14, H36 moves from O13 to O12 and H37 moves from O14 to O11.", "unstable_mode_per_cm": "1246i", "that_mode_mostly_changes": ["O11–H31", "C10–H31"], "free_energy_at_25_C_kJ_per_mol": {"ωB97M-V": 229.0, "PBE0-D3(BJ)": 225.9, "r²SCAN-D4": 212.5, "LC-ωPBE-D3(BJ)": 236.4, "ωB97M-V in C-PCM": 234.5}, "energy_without_thermal_terms_by_ωB97M-V_kJ_per_mol": 193.2, "centre": "Si8", "centre's_charge": 1.3, "centre's_neighbours": [{"atoms": "Si8–C10", "group": "CH₂(Si), which leaves", "length_ang": 2.736, "bond_order": 0.17, "charge": -1.12}, {"atoms": "Si8–C7", "group": "CH₂(Si)", "length_ang": 1.863, "bond_order": 0.88, "charge": -1.08, "angle_from_the_leaving_atom": 92}, {"atoms": "Si8–C9", "group": "CH₂(Si)", "length_ang": 1.865, "bond_order": 0.88, "charge": -1.08, "angle_from_the_leaving_atom": 86}, {"atoms": "Si8–O13", "group": "OH₂", "length_ang": 1.89, "bond_order": 0.45, "charge": -0.7, "hydrogen_bonds_accepted": 0, "angle_from_the_leaving_atom": 171}, {"atoms": "Si8–H26", "group": "H", "length_ang": 1.468, "bond_order": 0.91, "charge": -0.15, "angle_from_the_leaving_atom": 78}], "other_changing_bonds": [{"atoms": "C10–H31", "length_ang": 1.467, "bond_order": 0.39}, {"atoms": "O11–H31", "length_ang": 1.206, "bond_order": 0.45}, {"atoms": "O12–H36", "length_ang": 1.488, "bond_order": 0.21}, {"atoms": "O13–H36", "length_ang": 1.044, "bond_order": 0.62}]}, "the products' complex"], "barrier_at_25_C_kJ_per_mol": {"ωB97M-V": 229.0, "PBE0-D3(BJ)": 225.9, "r²SCAN-D4": 212.5, "LC-ωPBE-D3(BJ)": 236.4, "ωB97M-V in C-PCM": 234.5}}, "net_reaction": {"about": "That bond's reaction with the neutral reagent, between separate molecules in the continuum with no explicit water, each at 1 mol/L but for water, which is pure. Against eight measured equilibria, ωB97M-V's net reactions are 28 kJ/mol (109%) too favourable for the four in which HF replaces a borate's OH, and 6 (47%) off on average for the rest.", "smiles": "C1[SiH]2C[SiH]3C[SiH]1C[SiH](C2)C3 + O >> C[SiH]1C[SiH]2C[SiH](O)C[SiH](C1)C2", "free_energy_at_25_C_kJ_per_mol": {"ωB97M-V": -55.0, "PBE0-D3(BJ)": -48.8, "r²SCAN-D4": -59.1, "LC-ωPBE-D3(BJ)": -47.1, "CCSD(T)": -52.5, "ωB97M-V in C-PCM": -57.6}, "energy_without_thermal_terms_by_ωB97M-V_kJ_per_mol": -80.0}, "other_saddles_or_held_points": {"about": "These are the structures' own B3LYP-D4 energies, with no thermal terms, above the reactants' complex. None is on the paths above.", "list": [{"between": ["the reactants' complex", "a side reaction's product"], "is_a_saddle": true, "energy_kJ_per_mol": 214.4, "changing_bonds_ang": ["C–H 1.19", "C–H 1.15", "O–H 1.64", "O–H 1.04", "O–H 1.83", "O–H 1.02", "O–H 1.51", "O–H 1.57"]}, {"between": ["an intermediate with the bond whole", "a side reaction's product"], "is_a_saddle": true, "energy_kJ_per_mol": 215.4, "changing_bonds_ang": ["C–H 1.20", "O–H 1.63", "O–H 1.04", "O–H 1.51"]}, {"between": ["the products' complex", "a side reaction's product"], "is_a_saddle": true, "energy_kJ_per_mol": 229.3, "changing_bonds_ang": ["Si–C 2.75", "Si–O 2.72", "C–H 1.12", "O–H 2.17"]}]}, "starts_in_the_search": 7569, "series": ["SiR with three bridges to the cage Si₄(CH₂)₆, in which what changes is the group R on the centre", "SiH–CH₂ at a corner of the cage Si₄(CH₂)₆, whose other corners bear H with each etchant"], "structures_ang": {"the separate cluster": ["C 1.650 1.348 0.341", "Si 1.337 -0.218 1.332", "C 1.343 -1.682 0.155", "Si 0.029 -1.492 -1.175", "C 0.363 0.094 -2.125", "Si 0.340 1.588 -0.985", "C -1.344 1.682 -0.155", "Si -1.705 0.122 0.829", "C -0.362 -0.094 2.126", "C -1.650 -1.349 -0.341", "H 1.652 2.220 1.019", "H 2.647 1.293 -0.132", "H 2.388 -0.388 2.381", "H 1.162 -2.613 0.723", "H 2.337 -1.771 -0.319", "H 0.051 -2.666 -2.099", "H -0.401 0.220 -2.914", "H 1.346 0.025 -2.624", "H 0.607 2.837 -1.760", "H -2.126 1.824 -0.922", "H -1.375 2.558 0.517", "H -3.047 0.218 1.480", "H -0.562 -1.007 2.715", "H -0.383 0.763 2.823", "H -2.435 -1.237 -1.110", "H -1.863 -2.276 0.221"], "the reactants' complex": ["C 0.648 0.394 0.805", "Si 0.704 1.555 -0.668", "C -0.385 3.042 -0.297", "Si -2.157 2.520 0.047", "C -2.164 1.339 1.510", "Si -1.105 -0.173 1.162", "C -1.789 -1.038 -0.359", "Si -1.767 0.099 -1.855", "C 0.001 0.659 -2.163", "C -2.812 1.611 -1.462", "O 1.081 -3.285 1.699", "O 1.616 -2.838 -0.968", "O 3.798 -1.316 -0.282", "O 3.239 -1.712 2.384", "H 1.061 0.901 1.696", "H 1.282 -0.484 0.603", "H 2.107 1.992 -0.936", "H -0.366 3.739 -1.155", "H 0.017 3.584 0.577", "H -3.004 3.715 0.343", "H -1.783 1.860 2.406", "H -3.201 1.025 1.726", "H -1.116 -1.109 2.330", "H -1.198 -1.946 -0.569", "H -2.827 -1.361 -0.160", "H -2.305 -0.608 -3.055", "H 0.026 1.329 -3.041", "H 0.632 -0.216 -2.401", "H -3.857 1.300 -1.282", "H -2.816 2.294 -2.330", "H 1.808 -2.708 2.040", "H 0.266 -2.902 2.059", "H 1.303 -3.006 -0.044", "H 0.943 -2.261 -1.361", "H 3.047 -1.866 -0.621", "H 4.601 -1.763 -0.589", "H 2.963 -0.860 2.756", "H 3.510 -1.507 1.455"], "saddle 1": ["C -1.177 -0.990 -2.645", "Si -1.789 -0.239 -1.033", "C -2.303 -1.664 0.081", "Si -0.776 -2.666 0.517", "C -0.021 -3.335 -1.072", "Si 0.390 -1.961 -2.291", "C 1.658 -0.805 -1.552", "Si 1.268 -0.229 0.250", "C -0.417 0.726 -0.231", "C 0.444 -1.548 1.383", "O 0.287 2.111 3.109", "O -0.363 4.236 1.863", "O 1.778 1.358 0.984", "O 1.256 3.746 0.114", "H -1.953 -1.641 -3.085", "H -0.954 -0.191 -3.375", "H -2.984 0.627 -1.313", "H -3.055 -2.294 -0.426", "H -2.759 -1.275 1.009", "H -1.154 -3.820 1.397", "H 0.899 -3.900 -0.831", "H -0.725 -4.045 -1.543", "H 0.911 -2.577 -3.556", "H 2.652 -1.281 -1.587", "H 1.710 0.092 -2.197", "H 2.738 -0.654 0.726", "H -0.154 1.559 -0.912", "H -0.826 1.199 0.681", "H -0.100 -1.014 2.185", "H 1.219 -2.160 1.876", "H -0.220 3.393 2.442", "H 0.841 1.750 2.361", "H 0.343 4.067 0.997", "H -1.276 4.209 1.529", "H 0.850 3.692 -0.766", "H -0.422 1.463 3.240", "H 1.493 2.789 0.376", "H 2.693 1.271 1.295"], "intermediate 1": ["C -1.176 -1.003 -2.648", "Si -1.838 -0.313 -1.029", "C -2.348 -1.781 0.031", "Si -0.811 -2.763 0.472", "C -0.007 -3.371 -1.118", "Si 0.401 -1.954 -2.288", "C 1.630 -0.796 -1.490", "Si 1.192 -0.283 0.319", "C -0.504 0.653 -0.167", "C 0.366 -1.647 1.398", "O 0.135 2.280 3.012", "O -0.277 4.367 1.698", "O 1.675 1.299 1.070", "O 1.348 3.669 -0.041", "H -1.930 -1.655 -3.124", "H -0.953 -0.179 -3.349", "H -3.045 0.536 -1.310", "H -3.076 -2.410 -0.511", "H -2.833 -1.429 0.959", "H -1.183 -3.951 1.310", "H 0.918 -3.924 -0.874", "H -0.687 -4.080 -1.625", "H 0.960 -2.524 -3.559", "H 2.635 -1.249 -1.519", "H 1.675 0.122 -2.106", "H 2.657 -0.707 0.820", "H -0.246 1.514 -0.812", "H -0.942 1.085 0.753", "H -0.209 -1.145 2.199", "H 1.140 -2.256 1.894", "H -0.176 3.526 2.331", "H 0.705 1.830 2.318", "H 0.037 5.152 2.180", "H 0.409 4.158 0.901", "H 0.934 3.566 -0.912", "H -0.656 1.726 3.100", "H 1.504 2.733 0.301", "H 2.577 1.205 1.417"], "saddle 2": ["C -2.887 -1.289 0.732", "Si -1.374 -1.747 1.752", "C -0.503 -0.178 2.282", "Si 0.014 0.810 0.764", "C -1.542 1.301 -0.176", "Si -2.438 -0.236 -0.762", "C -1.333 -1.206 -1.920", "Si -0.029 -2.292 -1.072", "C -0.194 -2.793 0.742", "C 1.072 -0.193 -0.327", "O 3.485 2.862 1.695", "O 1.498 3.542 -1.952", "O -0.605 -3.866 -1.676", "O 2.969 1.851 -0.636", "H -3.399 -2.208 0.394", "H -3.599 -0.734 1.369", "H -1.816 -2.525 2.955", "H 0.389 -0.438 2.878", "H -1.160 0.440 2.920", "H 0.620 2.091 1.297", "H -2.199 1.910 0.471", "H -1.267 1.922 -1.048", "H -3.696 0.147 -1.482", "H -1.964 -1.844 -2.564", "H -0.827 -0.481 -2.580", "H 1.306 -2.377 -1.733", "H -0.512 -3.848 0.787", "H 0.796 -2.729 1.225", "H 1.942 -0.730 0.071", "H 1.168 0.060 -1.389", "H 4.129 2.349 2.210", "H 2.648 2.775 2.182", "H 3.211 2.243 0.274", "H 0.584 3.221 -1.865", "H 1.484 4.434 -1.567", "H -0.688 -3.881 -2.640", "H 2.447 2.561 -1.146", "H 2.268 1.075 -0.463"], "saddle 3": ["C 2.011 -2.098 -0.238", "Si 2.173 -0.859 -1.638", "C 3.139 0.614 -1.017", "Si 2.260 1.467 0.418", "C 2.096 0.191 1.799", "Si 1.160 -1.332 1.251", "C -0.605 -0.896 0.769", "Si -0.841 -0.073 -0.886", "C 0.456 -0.321 -2.204", "C 0.610 2.113 -0.110", "O -1.438 2.020 1.572", "O -4.087 -1.361 -0.039", "O -2.043 -1.385 -1.525", "O -3.814 0.929 1.299", "H 3.019 -2.446 0.051", "H 1.441 -2.982 -0.576", "H 2.858 -1.485 -2.808", "H 4.137 0.270 -0.691", "H 3.287 1.337 -1.838", "H 3.161 2.555 0.934", "H 3.102 -0.111 2.143", "H 1.576 0.646 2.660", "H 1.090 -2.325 2.365", "H -1.047 -0.275 1.560", "H -1.174 -1.841 0.745", "H -1.806 1.020 -1.062", "H 0.556 0.596 -2.807", "H 0.075 -1.105 -2.882", "H 0.561 2.206 -1.207", "H 0.527 3.159 0.246", "H -0.562 1.917 0.750", "H -1.533 2.978 1.680", "H -3.991 -0.527 0.510", "H -4.060 -2.096 0.594", "H -2.303 -1.316 -2.460", "H -2.914 -1.433 -0.952", "H -2.893 1.344 1.400", "H -4.183 0.905 2.194"]}, "run_times": ["search by a learned potential (OrbMol-v2) plus a model of solvation (38 atoms): 1,113 s on 32 vCPUs (AMD EPYC).", "convergence of saddles, with the descents to their ends, by B3LYP-D4 in C-PCM water, in PySCF, 5 runs (38 atoms): 1,248 to 5,351 s each on 16 vCPUs (AMD EPYC, Intel Xeon).", "relaxation of the lowest candidates by B3LYP-D4 in C-PCM water, in PySCF, 3 runs (38 atoms): 702 to 1,085 s each on 16 vCPUs (AMD EPYC).", "vibrations by B3LYP-D4 in C-PCM water, in PySCF, 7 runs (29 to 38 atoms): 776 to 1,678 s each on 32 vCPUs (AMD EPYC, Intel Xeon).", "search by a learned potential (OrbMol-v2) plus a model of solvation, 3 runs (12 to 29 atoms): 36 to 287 s each on 16 vCPUs (AMD EPYC, Intel Xeon).", "relaxation of the lowest candidates by B3LYP-D4 in C-PCM water, in PySCF, 2 runs (26 to 29 atoms): 63 to 425 s each on 8 vCPUs (AMD EPYC).", "vibrations by B3LYP-D4 in C-PCM water, in PySCF (26 atoms): 1,154 s on 16 vCPUs (AMD EPYC).", "relaxation of the lowest candidates by B3LYP-D4 in C-PCM water, in PySCF, 2 runs (3 to 12 atoms): 17 to 133 s each on 4 vCPUs (AMD EPYC).", "vibrations by B3LYP-D4 in C-PCM water, in PySCF, 2 runs (3 to 12 atoms): 7 to 235 s each on 4 vCPUs (AMD EPYC, Intel Xeon).", "search by a learned potential (OrbMol-v2) plus a model of solvation (3 atoms): 10 s on 4 vCPUs (AMD EPYC).", "def2-TZVPD single points in PySCF, in four functionals in SMD water, and in ωB97M-V also in C-PCM and a vacuum, 6 runs (38 atoms): 1,064 to 1,616 s each on 8 vCPUs (AMD EPYC, Intel Xeon).", "def2-TZVPD single points in PySCF, in four functionals in SMD water, and in ωB97M-V also in C-PCM and a vacuum, 4 runs (3 to 29 atoms): 18 to 1,068 s each on 4 vCPUs (AMD EPYC, Intel Xeon)."]}